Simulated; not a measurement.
{"formula": "Nb4InB2P", "space_group": "P-6m2", "property": "electric field gradients and quadrupole couplings", "method": {"name": "r²SCAN", "program": "dft", "known_error": "In our tests on 74 crystals, 83 quadrupole couplings of various elements lay typically 10% from the measured ones, and within 25% four times in five, though small ones can be far off."}, "notes": ["The gradients are for atoms at rest. Vzz is the tensor's principal value of largest size. A coupling is the size of eQVzz/h, for the isotope's tabulated quadrupole moment Q (Stone, IAEA, INDC(NDS)-0833, 2021). A site's number counts its element's sites in the structure's order.", "Spin–orbit coupling is left out, which can move the gradients at and beside In. In our tests it moved some heavy elements' by next to nothing, and Bi's in Bi₂Se₃ by over half.", "At Nb1, Nb2, B and P, a coarser mesh of k-points may change the gradient by up to a quarter, or by 0.04 × 10²¹ V/m² where it is small."], "values": {"sites": {"Nb1": {"Vzz_1e21_V_per_m2": -2.66, "asymmetry": 0.0, "isotope": "93Nb", "quadrupole_coupling_size_MHz": 20.6, "highest_NQR_line_MHz": 3.43}, "Nb2": {"Vzz_1e21_V_per_m2": 4.24, "asymmetry": 0.0, "isotope": "93Nb", "quadrupole_coupling_size_MHz": 32.8, "highest_NQR_line_MHz": 5.47}, "In": {"Vzz_1e21_V_per_m2": -20.9, "asymmetry": 0.0, "Vzz_axis": "along c", "isotope": "115In", "quadrupole_coupling_size_MHz": 391, "highest_NQR_line_MHz": 65.1}, "B": {"Vzz_1e21_V_per_m2": 0.08, "asymmetry": 0.0, "isotope": "11B", "quadrupole_coupling_size_MHz": 0.08, "highest_NQR_line_MHz": 0.04}, "P": {"Vzz_1e21_V_per_m2": -1.09, "asymmetry": 0.0}}}, "structure": {"cell": {"a": 3.302, "c": 13.039}, "sites": [["Nb", "2g", 0, 0, 0.3705], ["Nb", "2h", "1/3", "2/3", 0.1814], ["In", "1a", 0, 0, 0], ["B", "2i", "2/3", "1/3", 0.2719], ["P", "1d", "1/3", "2/3", 0.5]], "relaxed_in": "r²SCAN", "starting_structure": "a calculated one from the Open Quantum Materials Database"}, "ground_state": {"method": "r²SCAN", "program": "dft", "energy_above_hull_meV_per_atom": 66, "magnetic_order": "none"}, "notes_on_the_results": {"notes": ["By Löwdin's projections, In's p orbital along the axis of Vzz holds 0.93 electrons, and the two across it 0.63 each on average. These counts move charge from anions to cations, so they compare only between sites with like neighbours, and to about 0.03 electron. In our tests such counts followed large changes of a gradient, but not always those of about 10%."]}, "run_times": {"this_property": ["r²SCAN single point with electric field gradients (8 atoms, 4,375 k-points): 8 s on 16 vCPUs (AMD EPYC).", "r²SCAN single point with electric field gradients (8 atoms, 1,805 k-points): 17 s on 4 vCPUs (AMD EPYC).", "r²SCAN single point (8 atoms, 900 k-points): 15 s on 4 vCPUs (AMD EPYC).", "Together these used 4.3 vCPU-minutes."]}}